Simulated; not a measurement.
{"formula": "Ho2Pd2Pb", "space_group": "P4/mbm", "property": "orbital make-up of the electronic states", "method": {"name": "r²SCAN, with Löwdin's projections of the states", "program": "our DFT code", "known_error": "In our tests on 61 crystals, our DFT code and VASP agreed within 0.05 eV on a centre and 1 point on a share nine times in ten, but another choice of orbitals often changes a share by 10 to 60% of itself, and typically moves a centre by 0.1 eV, or by 0.3 for an early metal's d and 0.7 for a metal's p."}, "notes": ["Our DFT code projects the states on free atoms' orbitals, made orthogonal by Löwdin's method, and our own script averages over energy, so counts and shares are approximate.", "A shell's centre is the mean energy of the middle 80% of its filled states, over all its element's atoms, and its marks are the means around their 10% and 90% points. Its count includes its share of the bonds, so a formally empty shell has one too.", "Energies are from the Fermi level, and states are counted down to −12 eV, or −17 for Ho 5d, Pb 6s and Pb 6p. A shell may have gaps between its marks, so its centre is a mean and needn't be a level. Weight in a distant band can pull a mark far out, and the centre too.", "Densities of states are of both spins, and are converged to about 5%, except beside narrow peaks and in dips. Those at the Fermi level are averaged over about 0.1 eV, so beside a steep edge they take in its tail.", "The rest of the states lies in shells that aren't named, such as most elements' outer s, or in no orbital, as between the atoms. Most metals' empty p shells aren't projected on, so their neighbours' counts and shares take in part of that weight.", "The d shell of Ho is wide enough to take in part of the neighbours' states, so its weight in the filled states and at the Fermi level can be too high.", "These states are calculated without spin–orbit coupling, which would split Pb 6p.", "The remaining notes are on the crystal's structure and ground state.", "Ho is calculated as trivalent, with its 4f electrons held in the core, so their moment and levels are left out. Its PAW file is pslibrary's, regenerated with an added f projector that was set by agreement with VASP.", "The ground state's values with spin–orbit coupling are our DFT code's without it, plus the changes that VASP finds in r²SCAN, since our DFT code can't add it with our PAW files that hold 4f electrons in the core."], "caution": "The crystal's structure or ground state is in some doubt; see the notes after the results.", "structure": {"cell": {"a": 7.81, "c": 3.59}, "sites": [["Ho", "4g", 0.172, 0.672, 0], ["Pd", "4h", 0.3747, 0.8747, 0.5], ["Pb", "2b", 0, 0, 0.5]], "relaxed_in": "r²SCAN", "starting_structure": "a measured one from the Crystallography Open Database"}, "values": {"filled_shells": {"Ho 5d": {"electrons_per_atom": 2.0, "centre_eV": -2.59, "lower_mark_eV": -5.5, "upper_mark_eV": -0.4}, "Pd 4d": {"electrons_per_atom": 9.3, "centre_eV": -3.47, "lower_mark_eV": -4.4, "upper_mark_eV": -2.3}, "Pb 6s": {"electrons_per_atom": 1.5, "centre_eV": -8.95, "lower_mark_eV": -9.9, "upper_mark_eV": -4.4}, "Pb 6p": {"electrons_per_atom": 2.8, "centre_eV": -2.6, "lower_mark_eV": -4.8, "upper_mark_eV": -0.6}}, "states_at_the_fermi_level_per_eV_per_atom": 0.53, "mean_states_per_eV_per_atom_in_ranges_from_the_fermi_level": {"−1.5 to 0 eV": 0.45, "−0.3 to 0 eV": 0.46, "0 to 0.3 eV": 0.53, "0 to 1.5 eV": 0.45}, "shares_at_the_fermi_level_percent": {"Ho 5d": 54, "Pb 6p": 16, "Pd 4d": 10, "Pb 6s": 1, "the rest": 19}, "states_at_the_fermi_level_per_eV_per_atom_of_its_element": {"Ho 5d": 0.71, "Pd 4d": 0.14, "Pb 6s": 0.029, "Pb 6p": 0.43}}, "ground_state": {"method": "r²SCAN", "program": "our DFT code", "energy_above_hull_meV_per_atom": 0, "magnetic_order_without_4f_moments": "none"}, "notes_on_the_results": {"notes": ["Within 1.5 eV of the Fermi level the density of states, per eV and atom and averaged over about 0.1 eV, is highest (0.56) at +0.40 eV. Within 1.5 eV of the Fermi level it is lowest (0.34) at −0.35 eV.", "The remaining notes are on the crystal's structure and ground state.", "Learned potentials relaxed some other structures of this formula and put them higher, and DFT didn't calculate them, so one may still be lower."]}, "run_times": {"this_property": ["Our DFT code, r²SCAN single point with density of states (10 atoms, 250 k-points, 1,458-point k-mesh for the density of states): 20 s on 16 vCPUs (AMD EPYC)."]}}